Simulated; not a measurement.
{"material": "Mg(0001) on Al-ended Ti₂AlN(0001) (211 MAX structure)", "family": "metal films on conducting carbides and nitrides", "design": {"metal": "Mg(0001)", "substrate": "Ti2AlN(0001):Al"}, "interface": "Mg(0001) on Al-ended Ti₂AlN(0001) (211 MAX structure)", "metal_structure": "hcp", "model": "A clean film on a clean face, at 0 K. It is strained to a common cell with at least six of its atoms to a layer, and never to a smaller one or a multiple of that, even where the two lattices match, so it usually meets the face at many different sites. The work of adhesion is the work to part them, or twice the metal's surface energy if that is less. The contact angle follows from it by the Young–Dupré equation.", "method": "r²SCAN+rVV10 with PAW at 450 eV, in the DFT code. The learned potential PET-MAD searched for the face's reconstruction and the film's placing, and DFT relaxed the lowest that it found, with the ceramic's lower half held and the film's outer layers rigid. There is no dipole correction. Each material's crystal and surface energy, and an insulator's band edges, were calculated once beforehand, and aren't among this design's timed runs.", "check_against_measurements": {"summary": "The work of adhesion was compared with published wetting, mostly read at second hand (Samsonov 1980, Xiao 1996, Nicholas 1998, Frage 2002, and others). Nearly all is of liquid drops, whose works were divided by 0.78, the median ratio of the liquids' measured tensions to the calculated surface energies. Only six pairs on these crystals were scored, too few for a verdict. Changes between Ag, Cu, Co and Ni on TiN were 0.89 J/m² off, against 1.68 for predicting none. The one change of substrate was 2.7 J/m² off, against a single doubtful angle for Co on ZrN, so the least change is supported only for a change of metal. On TiN and TiC, Ag, Cu, Co and Sn came out 0.5 to 1.2 J/m² too high. Pairs that reacted in the laboratory or were disputed were left out, though some are allowed here, such as Co on TiC. The angle was not scored, and the height is unchecked. Those six are all on the rock salt structure. Two that were found later, Cu on Mo₂C and Ag on Ti₂SnC, were missed by 0.1 and 0.2 J/m². The second was calculated to wet fully, so its value is just twice silver's surface energy. The other structures are unchecked, as are films of Sb, Bi and compounds.", "properties": {"work of adhesion": {"bar": "missed, with an error in a change of 1.30 J/m² where at most 0.45 was allowed, on 4 independent changes where 8 were needed", "least_change_taken_as_resolved": "1.5 J/m²"}}}, "known_limit": "The work to part is the strained film's, while the metal's surface energy is the unstrained one. The contact angle, the cap on the work of adhesion and any interface energy therefore mix the two, and may be biased where the strain changes the film's area by over 5%, as it does in this cell. The size of that bias wasn't calculated.", "warnings": ["This face's ending names its highest atoms, or an ionic crystal's highest cation, which needn't make up its whole outer plane."], "work_of_adhesion_J_per_m2": 1.33, "work_to_part_J_per_m2": 1.73, "work_to_part_before_sides_relax_J_per_m2": 1.8, "work_to_part_by_PET_MAD_J_per_m2": 1.46, "given_back_as_sides_relax_J_per_m2": {"film": 0.05, "ceramic": 0.02}, "contact_angle_degrees": 0, "metal_surface_energy_J_per_m2": 0.66, "ceramic_surface_energy_mean_of_both_faces_J_per_m2": 2.55, "first_layer_above_highest_ceramic_atom_angstrom": 2.46, "first_layer_to_nearest_ceramic_atom": {"Mg–Al": {"least_angstrom": 2.74, "mean_angstrom": 2.82, "film_atoms": 12, "film_atoms_near_the_least": 12, "near_means_within_angstrom": 0.35}, "Mg–Ti": {"least_angstrom": 4.63, "mean_angstrom": 4.83, "film_atoms": 12, "film_atoms_near_the_least": 11, "near_means_within_angstrom": 0.35}, "Mg–N": {"least_angstrom": 5.87, "mean_angstrom": 5.99, "film_atoms": 12, "film_atoms_near_the_least": 11, "near_means_within_angstrom": 0.35}}, "in_the_top_angstrom_of_a_cell_of_the_bare_face": "1 Al", "area_angstrom2": 99.4, "film_principal_strains": [-0.0288, -0.0288], "angle_as_laid_between_film_shortest_in_plane_bond_and_face_shortest_repeat_degrees": 16.1, "k_mesh": [3, 3, 1], "crystals": ["Ti₂AlN is indexed in P63/mmc, with a = 2.971 Å, c = 13.601 Å, as DFT relaxed it. It started from the Materials Project's entry mp-4978, which PET-MAD relaxed first."], "structure_relaxed_by_PET_MAD": {"cell_angstrom": [[-2.971, 10.292, 0.0], [-7.427, -7.719, 0.0], [0.0, 0.0, 32.625]], "elements": ["Al", "Al", "Al", "Al", "Al", "Al", "Al", "Al", "Al", "Al", "Al", "Al", "Al", "Ti", "Ti", "Ti", "Ti", "Ti", "Ti", "Ti", "Ti", "Ti", "Ti", "Ti", "Ti", "Ti", "N", "N", "N", "N", "N", "N", "N", "N", "N", "N", "N", "N", "N", "Ti", "Ti", "Ti", "Ti", "Ti", "Ti", "Ti", "Ti", "Ti", "Ti", "Ti", "Ti", "Ti", "Al", "Al", "Al", "Al", "Al", "Al", "Al", "Al", "Al", "Al", "Al", "Al", "Al", "Ti", "Ti", "Ti", "Ti", "Ti", "Ti", "Ti", "Ti", "Ti", "Ti", "Ti", "Ti", "Ti", "N", "N", "N", "N", "N", "N", "N", "N", "N", "N", "N", "N", "N", "Ti", "Ti", "Ti", "Ti", "Ti", "Ti", "Ti", "Ti", "Ti", "Ti", "Ti", "Ti", "Ti", "Mg", "Mg", "Mg", "Mg", "Mg", "Mg", "Mg", "Mg", "Mg", "Mg", "Mg", "Mg", "Mg", "Mg", "Mg", "Mg", "Mg", "Mg", "Mg", "Mg", "Mg", "Mg", "Mg", "Mg", "Mg", "Mg", "Mg", "Mg", "Mg", "Mg", "Mg", "Mg", "Mg", "Mg", "Mg", "Mg", "Mg", "Mg", "Mg", "Mg", "Mg", "Mg", "Mg", "Mg", "Mg", "Mg", "Mg", "Mg"], "positions_angstrom": [[-8.917, -1.746, 16.85], [-7.536, 0.924, 16.804], [-5.943, 3.389, 16.745], [-4.353, 5.91, 16.806], [-7.37, -4.234, 16.847], [-5.98, -1.705, 16.834], [-4.583, 0.782, 16.814], [-2.99, 3.328, 16.812], [-8.893, 3.586, 16.79], [-4.323, -4.28, 16.795], [-2.923, -1.755, 16.837], [-1.527, 0.874, 16.832], [-2.963, 8.66, 16.831], [-7.437, -0.853, 14.618], [-5.959, 1.706, 14.592], [-4.45, 4.275, 14.592], [-2.958, 6.869, 14.622], [-5.931, -3.43, 14.616], [-4.461, -0.875, 14.622], [-2.994, 1.701, 14.615], [-1.488, 4.284, 14.622], [-7.419, 4.298, 14.585], [-5.915, 6.853, 14.611], [-1.486, -0.851, 14.627], [-7.438, -5.985, 14.617], [-8.921, 1.744, 14.607], [-8.914, 0.009, 13.439], [-7.432, 2.578, 13.418], [-5.934, 5.145, 13.419], [-4.448, 7.722, 13.438], [-7.428, -2.573, 13.446], [-5.946, -0.008, 13.433], [-4.464, 2.564, 13.422], [-2.968, 5.147, 13.437], [-5.944, -5.141, 13.43], [-4.449, -2.579, 13.438], [-2.976, -0.007, 13.439], [-1.496, 2.572, 13.441], [-7.435, -7.708, 13.435], [-8.912, -1.717, 12.272], [-7.434, 0.853, 12.263], [-5.942, 3.427, 12.254], [-4.449, 6.004, 12.265], [-7.431, -4.286, 12.271], [-5.945, -1.721, 12.271], [-4.46, 0.847, 12.265], [-2.969, 3.426, 12.266], [-8.921, 3.434, 12.262], [-4.456, -4.285, 12.262], [-2.97, -1.718, 12.272], [-1.491, 0.857, 12.272], [-2.972, 8.578, 12.271], [-7.427, -0.858, 10.035], [-5.942, 1.715, 10.035], [-4.456, 4.288, 10.035], [-2.971, 6.861, 10.035], [-5.942, -3.431, 10.035], [-4.456, -0.858, 10.035], [-2.971, 1.715, 10.035], [-1.485, 4.288, 10.035], [-7.427, 4.288, 10.035], [-5.942, 6.861, 10.035], [-1.485, -0.858, 10.035], [-7.427, -6.004, 10.035], [-8.913, 1.715, 10.035], [-8.915, -1.714, 7.791], [-7.429, 0.859, 7.791], [-5.944, 3.432, 7.791], [-4.458, 6.005, 7.791], [-7.429, -4.287, 7.791], [-5.944, -1.714, 7.791], [-4.458, 0.859, 7.791], [-2.973, 3.432, 7.791], [-8.915, 3.432, 7.791], [-4.458, -4.287, 7.791], [-2.973, -1.714, 7.791], [-1.487, 0.859, 7.791], [-2.973, 8.578, 7.791], [-8.915, 0.002, 6.629], [-7.43, 2.575, 6.629], [-5.944, 5.148, 6.629], [-4.459, 7.721, 6.629], [-7.43, -2.571, 6.629], [-5.944, 0.002, 6.629], [-4.459, 2.575, 6.629], [-2.973, 5.148, 6.629], [-5.944, -5.144, 6.629], [-4.459, -2.571, 6.629], [-2.973, 0.002, 6.629], [-1.488, 2.575, 6.629], [-0.002, 0.002, 6.629], [-7.429, -0.856, 5.5], [-5.944, 1.717, 5.5], [-4.458, 4.29, 5.5], [-2.973, 6.863, 5.5], [-5.944, -3.429, 5.5], [-4.458, -0.856, 5.5], [-2.973, 1.717, 5.5], [-1.487, 4.29, 5.5], [-7.429, 4.29, 5.5], [-5.944, 6.863, 5.5], [-1.487, -0.856, 5.5], [-7.429, -6.002, 5.5], [-8.915, 1.717, 5.5], [-8.858, 2.514, 19.328], [-4.452, 9.543, 19.254], [-5.398, 6.637, 19.28], [-8.317, 5.599, 19.333], [-11.138, 4.797, 19.289], [-7.429, 8.782, 19.274], [-10.395, 7.844, 19.296], [-6.003, 14.875, 19.307], [-6.57, 11.868, 19.288], [-9.471, 10.87, 19.344], [-9.645, -0.322, 19.288], [-5.962, 3.634, 19.486], [-7.704, 3.987, 21.962], [-10.651, 3.131, 21.902], [-3.967, 7.864, 21.891], [-6.965, 6.996, 21.913], [-9.93, 6.14, 21.929], [-6.187, 10.016, 21.891], [-9.151, 9.134, 21.92], [-12.125, 8.302, 21.924], [-5.449, 13.04, 21.915], [-8.396, 12.157, 21.956], [-8.393, 0.976, 21.934], [-4.71, 4.898, 21.954], [-8.918, 2.72, 24.562], [-4.462, 9.581, 24.562], [-5.204, 6.579, 24.562], [-8.175, 5.721, 24.562], [-11.146, 4.864, 24.562], [-7.432, 8.723, 24.562], [-10.403, 7.865, 24.562], [-5.947, 14.726, 24.562], [-6.69, 11.725, 24.562], [-9.661, 10.867, 24.562], [-9.661, -0.282, 24.562], [-5.947, 3.577, 24.562], [-7.68, 4.006, 27.125], [-10.651, 3.148, 27.125], [-3.966, 7.865, 27.125], [-6.937, 7.008, 27.125], [-9.908, 6.15, 27.125], [-6.194, 10.01, 27.125], [-9.166, 9.152, 27.125], [-12.136, 8.294, 27.125], [-5.452, 13.011, 27.125], [-8.423, 12.154, 27.125], [-8.423, 1.004, 27.125], [-4.709, 4.864, 27.125]]}, "structure_relaxed_by_DFT": {"cell_angstrom": [[-2.971, 10.292, 0.0], [-7.427, -7.719, 0.0], [0.0, 0.0, 32.625]], "elements": ["Al", "Al", "Al", "Al", "Al", "Al", "Al", "Al", "Al", "Al", "Al", "Al", "Al", "Ti", "Ti", "Ti", "Ti", "Ti", "Ti", "Ti", "Ti", "Ti", "Ti", "Ti", "Ti", "Ti", "N", "N", "N", "N", "N", "N", "N", "N", "N", "N", "N", "N", "N", "Ti", "Ti", "Ti", "Ti", "Ti", "Ti", "Ti", "Ti", "Ti", "Ti", "Ti", "Ti", "Ti", "Al", "Al", "Al", "Al", "Al", "Al", "Al", "Al", "Al", "Al", "Al", "Al", "Al", "Ti", "Ti", "Ti", "Ti", "Ti", "Ti", "Ti", "Ti", "Ti", "Ti", "Ti", "Ti", "Ti", "N", "N", "N", "N", "N", "N", "N", "N", "N", "N", "N", "N", "N", "Ti", "Ti", "Ti", "Ti", "Ti", "Ti", "Ti", "Ti", "Ti", "Ti", "Ti", "Ti", "Ti", "Mg", "Mg", "Mg", "Mg", "Mg", "Mg", "Mg", "Mg", "Mg", "Mg", "Mg", "Mg", "Mg", "Mg", "Mg", "Mg", "Mg", "Mg", "Mg", "Mg", "Mg", "Mg", "Mg", "Mg", "Mg", "Mg", "Mg", "Mg", "Mg", "Mg", "Mg", "Mg", "Mg", "Mg", "Mg", "Mg", "Mg", "Mg", "Mg", "Mg", "Mg", "Mg", "Mg", "Mg", "Mg", "Mg", "Mg", "Mg"], "positions_angstrom": [[-8.916, -1.753, 16.854], [-7.544, 0.917, 16.81], [-5.945, 3.386, 16.758], [-4.342, 5.902, 16.821], [-7.376, -4.227, 16.851], [-5.994, -1.702, 16.844], [-4.598, 0.78, 16.824], [-2.985, 3.333, 16.823], [-8.892, 3.604, 16.805], [-4.321, -4.276, 16.808], [-2.926, -1.754, 16.836], [-1.529, 0.877, 16.835], [-2.966, 8.658, 16.835], [-7.429, -0.854, 14.612], [-5.952, 1.709, 14.588], [-4.454, 4.282, 14.59], [-2.959, 6.874, 14.618], [-5.932, -3.436, 14.612], [-4.456, -0.876, 14.618], [-2.992, 1.704, 14.611], [-1.491, 4.287, 14.616], [-7.421, 4.293, 14.583], [-5.918, 6.855, 14.606], [-1.487, -0.851, 14.62], [-7.441, -5.992, 14.613], [-8.917, 1.741, 14.602], [-8.911, 0.01, 13.437], [-7.43, 2.577, 13.419], [-5.934, 5.147, 13.421], [-4.447, 7.724, 13.435], [-7.427, -2.574, 13.444], [-5.942, -0.009, 13.432], [-4.461, 2.567, 13.424], [-2.966, 5.151, 13.436], [-5.946, -5.142, 13.431], [-4.449, -2.58, 13.436], [-2.976, -0.006, 13.436], [-1.497, 2.573, 13.439], [-7.434, -7.708, 13.434], [-8.91, -1.712, 12.269], [-7.428, 0.856, 12.261], [-5.941, 3.431, 12.253], [-4.449, 6.008, 12.263], [-7.432, -4.286, 12.268], [-5.941, -1.72, 12.268], [-4.458, 0.851, 12.264], [-2.971, 3.432, 12.264], [-8.918, 3.436, 12.26], [-4.456, -4.287, 12.261], [-2.969, -1.717, 12.269], [-1.491, 0.86, 12.269], [-2.97, 8.582, 12.268], [-7.427, -0.858, 10.035], [-5.942, 1.715, 10.035], [-4.456, 4.288, 10.035], [-2.971, 6.861, 10.035], [-5.942, -3.431, 10.035], [-4.456, -0.858, 10.035], [-2.971, 1.715, 10.035], [-1.485, 4.288, 10.035], [-7.427, 4.288, 10.035], [-5.942, 6.861, 10.035], [-1.485, -0.858, 10.035], [-7.427, -6.004, 10.035], [-8.913, 1.715, 10.035], [-8.915, -1.714, 7.791], [-7.429, 0.859, 7.791], [-5.944, 3.432, 7.791], [-4.458, 6.005, 7.791], [-7.429, -4.287, 7.791], [-5.944, -1.714, 7.791], [-4.458, 0.859, 7.791], [-2.973, 3.432, 7.791], [-8.915, 3.432, 7.791], [-4.458, -4.287, 7.791], [-2.973, -1.714, 7.791], [-1.487, 0.859, 7.791], [-2.973, 8.578, 7.791], [-8.915, 0.002, 6.629], [-7.43, 2.575, 6.629], [-5.944, 5.148, 6.629], [-4.459, 7.721, 6.629], [-7.43, -2.571, 6.629], [-5.944, 0.002, 6.629], [-4.459, 2.575, 6.629], [-2.973, 5.148, 6.629], [-5.944, -5.144, 6.629], [-4.459, -2.571, 6.629], [-2.973, 0.002, 6.629], [-1.488, 2.575, 6.629], [-0.002, 0.002, 6.629], [-7.429, -0.856, 5.5], [-5.944, 1.717, 5.5], [-4.458, 4.29, 5.5], [-2.973, 6.863, 5.5], [-5.944, -3.429, 5.5], [-4.458, -0.856, 5.5], [-2.973, 1.717, 5.5], [-1.487, 4.29, 5.5], [-7.429, 4.29, 5.5], [-5.944, 6.863, 5.5], [-1.487, -0.856, 5.5], [-7.429, -6.002, 5.5], [-8.915, 1.717, 5.5], [-8.856, 2.499, 19.324], [-4.452, 9.539, 19.248], [-5.408, 6.635, 19.282], [-8.322, 5.59, 19.341], [-11.129, 4.793, 19.294], [-7.43, 8.788, 19.272], [-10.395, 7.845, 19.314], [-6.007, 14.874, 19.328], [-6.563, 11.873, 19.288], [-9.461, 10.876, 19.347], [-9.652, -0.331, 19.29], [-5.966, 3.638, 19.484], [-7.704, 3.98, 21.954], [-10.649, 3.125, 21.896], [-3.971, 7.865, 21.887], [-6.972, 6.992, 21.907], [-9.933, 6.134, 21.929], [-6.186, 10.019, 21.886], [-9.146, 9.136, 21.919], [-12.128, 8.307, 21.926], [-5.453, 13.043, 21.913], [-8.391, 12.163, 21.948], [-8.386, 0.977, 21.926], [-4.72, 4.901, 21.949], [-8.917, 2.718, 24.535], [-4.461, 9.579, 24.535], [-5.203, 6.578, 24.535], [-8.174, 5.72, 24.535], [-11.145, 4.862, 24.535], [-7.432, 8.722, 24.535], [-10.402, 7.864, 24.535], [-5.946, 14.725, 24.535], [-6.689, 11.724, 24.535], [-9.66, 10.866, 24.535], [-9.66, -0.283, 24.535], [-5.946, 3.576, 24.535], [-7.679, 4.005, 27.098], [-10.65, 3.147, 27.098], [-3.965, 7.864, 27.098], [-6.936, 7.006, 27.098], [-9.907, 6.149, 27.098], [-6.194, 10.008, 27.098], [-9.165, 9.151, 27.098], [-12.136, 8.293, 27.098], [-5.451, 13.01, 27.098], [-8.422, 12.152, 27.098], [-8.422, 1.003, 27.098], [-4.708, 4.862, 27.098]]}, "work_of_adhesion_is_capped": "The calculated work to part is larger than the metal's own work of cohesion, so the work of adhesion is the latter. The work to part is the interface's, and a margin of under about 0.1 J/m² doesn't settle which would break first.", "run_times": ["search of a film's placings with PET-MAD (152 atoms): 55 s on 16 vCPUs (AMD EPYC).", "r²SCAN+rVV10 relaxation of a slab, 5 runs (48 to 152 atoms): 37 to 552 s each on 16 vCPUs (AMD EPYC, Intel Xeon)."]}